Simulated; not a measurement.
{"formula": "In3SbSe6", "space_group": "P2_1/m", "property": "band gap", "method": {"name": "HSE06, without phonons or spin–orbit coupling, but for the values that name the coupling", "program": "dft", "known_error": "In our tests on 150 semiconductors to which it gave 1 to 4 eV, HSE06 missed the measured gap by 0.3 eV on average, and was up to about 1 eV too narrow in ionic ones."}, "notes": ["HSE06's band edges were sought on its k-mesh, at points where the ground state's bands lie at or near their edges, and where its own levels pointed to a narrower gap. So a place that symmetry doesn't fix is usually taken from those bands, and is only rough.", "The change that spin–orbit coupling makes to the gap is from HSE06 made self-consistent with it.", "Coordinates of k are in the reciprocal axes of the conventional cell."], "caution": "The crystal's structure or ground state is in some doubt; see the notes after the results.", "structure": {"cell": {"a": 11.58, "b": 3.947, "c": 12.878, "beta": 118.8}, "sites": [["In", "2e", 0.0666, 0.25, 0.3834], ["In", "2e", 0.2673, 0.25, 0.0463], ["In", "2e", 0.6424, 0.25, 0.6897], ["Sb", "2e", 0.2742, 0.25, 0.763], ["Se", "2e", 0.0497, 0.25, 0.7762], ["Se", "2e", 0.3163, 0.25, 0.4353], ["Se", "2e", 0.4863, 0.25, 0.2578], ["Se", "2e", 0.6419, 0.25, 0.0564], ["Se", "2e", 0.8538, 0.25, 0.9033], ["Se", "2e", 0.8538, 0.25, 0.4183]], "relaxed_in": "r²SCAN+rVV10", "starting_structure": "a calculated one from the Alexandria database"}, "values": {"band_gap_eV": 1.13, "gap_type": "indirect", "valence_top_at": "near k = (0.1, 0.19, −0.13)", "conduction_bottom_at": "near k = (0, 0.46, 0.5)", "least_direct_gap_eV": 1.33, "least_direct_gap_at": "near k = (0, 0.19, 0)", "band_gap_with_spin_orbit_eV": 1.1, "least_direct_gap_with_spin_orbit_eV": 1.3}, "ground_state": {"method": "r²SCAN+rVV10", "program": "dft", "energy_above_hull_meV_per_atom": 50, "band_gap_eV": 0.78, "band_gap_with_spin_orbit_eV": 0.76, "magnetic_order": "none"}, "notes_on_the_results": {"notes": ["The remaining notes are on the crystal's structure and ground state.", "The crystal's relaxation moved far from the starting structure."]}, "run_times": {"this_property": ["HSE06 single point with band energies (20 atoms, 48 k-points, bands at 11 k-points): 91 s on 32 vCPUs (AMD EPYC).", "HSE06 single point with band energies (20 atoms, 15 k-points, bands at 3 k-points): 51 s on 16 vCPUs (AMD EPYC).", "HSE06+SOC single point with band energies (20 atoms, 15 k-points, bands at 3 k-points): 18 min on 8 vCPUs (AMD EPYC).", "Together these used 3.5 vCPU-hours."]}}